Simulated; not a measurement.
{"formula": "Ca2Ti2SnO8", "space_group": "C2/m", "property": "band gap under pressure", "method": {"name": "r²SCAN, from cells of slightly less and more volume with the shape and atoms relaxed, at 0 K", "program": "dft", "known_error": "In our tests of r²SCAN on nine mostly stiff crystals without moments, the gap's dE/d ln V was on average 1.0 eV from the measured one and its dE/dP 7 meV per GPa, though a soft crystal's error per GPa can be many times that."}, "notes": ["The slopes leave out spin–orbit coupling, which can change them.", "The remaining notes are on the crystal's structure and ground state.", "In a wide-gap oxide of Ti, V, Nb, Ta, Mo or W, the gap in r²SCAN is typically 0 to 15% below the measured edge of absorption, by our tests."], "caution": "Some of these results are doubtful; see the notes after them.", "values": {"gap_slope_with_pressure_meV_per_GPa": 8.2, "gap_slope_with_log_volume_eV": -1.06, "least_direct_gap_slope_with_log_volume_eV": null, "hydrostatic_bulk_modulus_GPa": 130}, "structure": {"cell": {"a": 11.261, "b": 6.097, "c": 5.239, "beta": 111.3}, "sites": [["Ca", "4i", 0.2757, 0, 0.3326], ["Ti", "4g", 0, 0.269, 0], ["Sn", "2c", 0, 0, 0.5], ["O", "4i", 0.1008, 0, 0.9163], ["O", "4i", 0.3989, 0, 0.0527], ["O", "8j", 0.1064, 0.2267, 0.3835]], "relaxed_in": "r²SCAN", "starting_structure": "a calculated one from the Open Quantum Materials Database"}, "ground_state": {"method": "r²SCAN", "program": "dft", "energy_above_hull_meV_per_atom": 41, "band_gap_eV": 3.45, "band_gap_with_spin_orbit_eV": 3.45, "magnetic_order": "none"}, "notes_on_the_results": {"notes": ["With 2% less and more volume (steps of 0.02 in ln V), and the shape and atoms relaxed, the pressure changes by +2.72 and −2.49 GPa, which is a bulk modulus of 130 GPa. Each 1% of volume changes a by 0.50%, b by 0.33% and c by 0.21%, and the angles too.", "The r²SCAN gap changes by +21 meV when squeezed and by −21 meV when stretched, so dE/d ln V is −1.06 eV and dE/dP is 8.2 meV per GPa.", "The least direct gap changes by +20 meV when squeezed and by −29 meV when stretched. Those make no single slope. The squeezed side alone gives a dE/d ln V of −1.01 eV and the stretched side −1.46, and neither counts as a result."]}, "run_times": {"this_property": ["r²SCAN relaxation in a fixed cell, 7 runs (13 atoms, 216 k-points): from 8 s (1 step) to 21 s (5 steps) on 16 vCPUs (AMD EPYC), summing to 1.7 min.", "r²SCAN single point with band energies, 3 runs (13 atoms, 60 k-points): from 15 s (bands at 67 k-points) to 16 s (bands at 79 k-points) on 4 vCPUs (AMD EPYC), summing to 47 s.", "Together these used 31 vCPU-minutes."]}}